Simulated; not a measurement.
{"formula": "Ru2O3F3", "space_group": "R-3", "property": "effective masses", "method": {"name": "r²SCAN without spin–orbit coupling or phonons, as the bare bands' conductivity masses, averaged over each edge's carriers at 300 K", "program": "The DFT code and BoltzTraP2 26.3.1", "known_error": "We have no test on magnets or on bands as narrow as its holes', whose masses depend strongly on the functional, and whose real carriers often hop as small polarons."}, "notes": ["A carrier's mass is the harmonic mean over directions.", "The distance to the next band is the least at one k-point, among the states within 0.1 eV of the edge.", "The masses are averaged over magnetic domains.", "The moments are held in their order, which a real crystal may have lost at 300 K. Another order, even of nearly the same energy, can halve or double a heavy mass.", "Coordinates of k are in the reciprocal axes of the conventional cell.", "The remaining notes are on the crystal's structure and ground state.", "r²SCAN can choose the wrong magnetic order, or give one to a crystal that really has none."], "caution": "Some of these results are doubtful; see the notes after them.", "structure": {"cell": {"a": 10.445, "c": 12.703}, "sites": [["Ru", "6c", 0, 0, 0.2338], ["Ru", "18f", 0.0004, 0.4964, 0.2371], ["O", "18f", 0.025, 0.8609, 0.165], ["O", "18f", 0.0351, 0.7717, 0.4637], ["F", "18f", 0.0257, 0.8622, 0.6632], ["F", "18f", 0.0387, 0.7765, 0.9627]], "relaxed_in": "r²SCAN", "starting_structure": "a calculated one from the Alexandria database"}, "values": {"electron_mass_mₑ": 1.1, "electron_masses_by_direction_mₑ": {"in the ab plane": 0.99, "along c": 1.6}, "electron_density_of_states_mass_mₑ": 1.2, "effective_density_of_conduction_states_at_300_K_per_cm3": 3.2e+19, "conduction_bottom_at": "zone-boundary point k = (0.5, 0, 0.5)", "distance_to_the_next_conduction_band_of_its_spin_eV": 0.08, "hole_mass_mₑ": 3.7, "hole_masses_by_direction_mₑ": {"in the ab plane": 3.6, "along c": 3.8}, "hole_density_of_states_mass_mₑ": 4.2, "effective_density_of_valence_states_at_300_K_per_cm3": 2.2e+20, "valence_top_at": "zone-boundary point k = (0.5, 0.5, 0)", "distance_to_the_next_valence_band_of_its_spin_eV": 0.08}, "ground_state": {"method": "r²SCAN", "program": "dft", "energy_above_hull_meV_per_atom": 23, "magnetic_order": "antiferromagnetic"}, "notes_on_the_results": {"notes": ["HSE06 puts the valence top at zone-boundary point k = (0, 1, 0.5), so the holes' masses may differ from these.", "The gap of these bands, 0.13 eV, is well under HSE06's, 1.11, so their edges may be other states than the real ones, or have other shapes.", "The remaining notes are on the crystal's structure and ground state.", "In its magnetic order, a distortion strains the crystal by up to 0.4% and shifts atoms by up to 0.09 Å, which is averaged out in the structure that is given.", "Without a U, the gap in r²SCAN of a compound with moments on an open d shell can be several times too narrow.", "The ground state leaves out spin–orbit coupling, which is strong on Ru, and can change or remove the moments, and with them the order and any gap."]}, "run_times": {"this_property": ["r²SCAN single point with band energies, 6 runs (32 atoms, 96 k-points, spin-polarised): from 79 s (bands at 1 k-point) to 5.9 min (bands at 320 k-points) on 16 vCPUs (AMD EPYC), summing to 21 min.", "BoltzTraP2, band interpolation and Boltzmann transport (32 atoms, 20 bands, 599 irreducible k-points): 8 s on 4 vCPUs (AMD EPYC).", "Together these used 5.6 vCPU-hours."]}}